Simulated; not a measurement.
{"formula": "Rb2VSe3", "space_group": "C2/m", "property": "refractive index and optical absorption", "method": {"name": "r²SCAN+rVV10 by independent particles, moved to HSE06's gap, without excitons, local fields, phonons or spin–orbit coupling", "program": "dft", "known_error": "We have no test on magnets, and in our tests on 54 other crystals with direct gaps over 1.2 eV, it missed the refractive index measured below the gap by 3% on average."}, "notes": ["HSE06 can open a false gap in a magnetic chalcogenide, pnictide or intermetallic compound of V, Cr, Fe, Co or Ni that is really a metal, or make a real gap far too wide: in one of our tests three times the measured one.", "The onsets share the error of HSE06's gap. In our tests on 44 magnetic insulators of 3d metals, HSE06 missed the measured gap, mostly an edge of absorption, by 0.7 eV on average, and was usually too wide.", "The remaining notes are on the crystal's structure and ground state.", "Without a U, the gap in r²SCAN+rVV10 of a compound with moments on an open d shell can be several times too narrow.", "r²SCAN+rVV10 can choose the wrong magnetic order, or give one to a crystal that really has none."], "caution": "Some of these results are doubtful; see the notes after them.", "values": {"refractive_index_at_long_wavelengths": 2.13, "electronic_permittivity": 4.53, "refractive_index_at_589_nm": 2.29, "refractive_index_at_589_nm_by_polarisation": {"along b": 2.08, "at 14° from a": 2.32, "at 48° from c": 2.47}, "birefringence_at_long_wavelengths": 0.265, "birefringence_at_589_nm": 0.392, "abbe_number": null, "onset_of_direct_absorption_at_1_per_μm_eV": 2.4, "onset_above_band_gap_eV": 0.16, "onset_of_direct_absorption_at_10_per_μm_eV": 3.27, "direct_absorption_at_589_nm_per_μm": 0, "efficiency_of_an_ideal_solar_cell_0.5_μm_thick_by_direct_absorption_percent": 11.1}, "structure": {"cell": {"a": 13.583, "b": 7.178, "c": 9.855, "beta": 124.56}, "sites": [["Rb", "4i", 0.0867, 0, 0.362], ["Rb", "4i", 0.2961, 0, 0.1809], ["V", "4i", 0.392, 0, 0.8319], ["Se", "4g", 0, 0.2411, 0], ["Se", "4i", 0.204, 0, 0.774], ["Se", "4i", 0.3943, 0, 0.6031]], "relaxed_in": "r²SCAN+rVV10", "starting_structure": "a calculated one from the Open Quantum Materials Database"}, "ground_state": {"method": "r²SCAN+rVV10", "program": "dft", "energy_above_hull_meV_per_atom": 12, "magnetic_order": "antiferromagnetic"}, "notes_on_the_results": {"notes": ["Every transition is moved up by 1.44 eV, which makes the least direct gap 2.26 eV, as in HSE06. The band gap in HSE06 is 2.24 eV, and without phonons nothing is absorbed between the two.", "The transition across r²SCAN+rVV10's least direct gap is forbidden or nearly so: its Kane energy 2|p|²/m is under 0.01 eV. The first transition at that point whose mean Kane energy is 1 eV or more lies 1.91 eV higher.", "Some polarisation reaches 1 per μm at 2.38 eV, and at 2.83 eV all of them do, a spread of 0.45 eV. The first polarisation lies nearly perpendicular to the ab plane and the last along b, 86° apart. In between, the strongest absorption falls back to 0.69 per μm, at 2.66 eV.", "Up to 9 eV, the mean ε₂, smoothed by 0.1 eV, has 5 peaks, of which the lowest in energy and the most prominent are 2.8 at 3.5 eV, 7.2 at 4.2 eV, 4.6 at 4.8 eV and 4.4 at 6.6 eV.", "The mean index rises by 0.1321 from 656 to 486 nm, for an Abbe number of 9.8, which doesn't count, since the crystal absorbs at or near those wavelengths.", "Sunlight (AM1.5G) offers 10.0 mA/cm² above the band gap of 2.24 eV, of which a film 500 nm thick on a mirror, with no reflection at its front, absorbs 6.3. With only the radiative loss of a perfect absorber with that gap, a film's efficiency would be 11.1%. That is as uncertain as the absorption near the edge.", "The shift exceeds the gap that it corrects, so the strength of the absorption near the edge is uncertain. Where that absorption is strong, the index is uncertain too, even at long wavelengths. In a magnet one shift for all transitions is crude, and those within an ion's own shell, which colour many such crystals, are missing.", "The remaining notes are on the crystal's structure and ground state.", "The crystal's relaxation began in space group P-1 with 12 atoms in the primitive cell, and ended within 0.03 Å of the higher symmetry of space group C2/m."]}, "run_times": {"this_property": ["HSE06 single point with band energies (24 atoms, 12 k-points, bands at 7 k-points, spin-polarised): 1.9 min on 32 vCPUs (Intel Xeon).", "r²SCAN+rVV10 single point with independent-particle optics (24 atoms, 60 k-points, 314 bands, k·p interpolation between the k-points, spin-polarised): 8.7 min on 16 vCPUs (Intel Xeon).", "r²SCAN+rVV10 single point with independent-particle optics (24 atoms, 60 k-points, 1 k-point for the optics, 59 empty bands, spin-polarised): 8.3 min on 16 vCPUs (Intel Xeon).", "Together these used 5.5 vCPU-hours."]}}